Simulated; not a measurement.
{"formula": "Al3BN4", "space_group": "Cm", "property": "vacancy", "of": {"defect": "B vacancy", "charge": 0}, "method": {"name": "r²SCAN supercell, relaxed in a fixed cell", "program": "dft", "known_error": "In 25 pure metals the vacancy's energy was 0.3 eV from the measured one on average and up to 1.1 eV off, and five vacancies other than O's in compounds with a gap were 0.2 to 1.1 eV too low; no alloy or metallic compound was checked, and of magnetic compounds only two oxides, whose O vacancies were 0.3 and 0.9 eV too high."}, "notes": ["Only the neutral defect was calculated, though in a crystal with a gap a charged one may cost less.", "The remaining notes are on the crystal's structure and ground state.", "The gap in r²SCAN is typically 20 to 30% too narrow, by our tests."], "structure": {"cell": {"a": 10.835, "b": 2.993, "c": 5.17, "beta": 117.64}, "sites": [["Al", "2a", 0, 0, 0], ["Al", "2a", 0.2391, 0, 0.5791], ["Al", "2a", 0.4838, 0, 0.4781], ["B", "2a", 0.7332, 0, 0.0493], ["N", "2a", 0.0495, 0, 0.3857], ["N", "2a", 0.2869, 0, 0.2625], ["N", "2a", 0.5668, 0, 0.8904], ["N", "2a", 0.7998, 0, 0.8281]], "relaxed_in": "r²SCAN", "starting_structure": "an ordered model of a disordered alloy, made by putting other elements into a structure from the Materials Project or the Crystallography Open Database and relaxing it with the learned potential PET-OMat"}, "values": {"formation_energy_with_its_atom_put_in_its_element_eV": null, "element_as": null, "change_of_net_moment_muB": null}, "ground_state": {"method": "r²SCAN", "program": "dft", "energy_above_hull_meV_per_atom": 259, "magnetic_order": "none"}, "notes_on_the_results": {"notes": ["Its energy isn't settled. Of the 46 atoms over 5.0 Å away, it moves 2 by more than the 0.5 Å that is allowed. The largest such move is N's 0.68 Å, so the supercell may be too small for it, or the crystal unstable. The crystal itself has a lower form, into which the defect lets it relax. With the atom put back, the supercell of 96 atoms relaxes to 12 meV per atom under the crystal, or 1.18 eV in all. There N has moved furthest, by 0.60 Å, and to within 0.1 Å the space group is P1. In a supercell of 96 atoms that repeats every 10.3 Å, the calculation gave 4.06 eV for the vacancy, against α-rhombohedral B (space group R-3m). The vacancy is set against the supercell relaxed without it, which lies 1.18 eV under the undistorted crystal. The cell's net moment changed by 1.00 μB. A lone vacancy's energy in this crystal may be very different, so nothing here counts as a value. A learned potential (PET-OMat) gave DFT its first guess. Four further starting structures for DFT had a new bond between two of the vacancy's anions. Those gave no clearly lower form."]}, "run_times": {"this_property": ["The learned potential PET-OMat, relaxations of a supercell with a vacancy (95 atoms, 1 defect position): 2.7 min on 16 vCPUs (AMD EPYC).", "r²SCAN relaxation in a fixed cell, 19 runs (9 k-points): from 25 s (95 atoms, 7 steps) to 1.8 min (96 atoms, 14 steps) on 16 vCPUs, summing to 19 min.", "r²SCAN single point, 25 runs: from 21 s (95 atoms, 9 k-points, spin-polarised) to 75 s (95 atoms, 3×3×3 k-mesh, spin-polarised) on 16 vCPUs (AMD EPYC), summing to 16 min.", "r²SCAN single point, 2 runs (8 atoms): 4 s (108 k-points) and 5 s (324 k-points) on 4 vCPUs (AMD EPYC).", "Together these used 10 vCPU-hours.", "Its runs, timed or not, include those on the perfect crystal, but not any shared ones behind its element's energy."]}}